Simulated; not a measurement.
{"formula": "AgAsS2", "space_group": "P2_1", "property": "orbital make-up of the electronic states", "method": {"name": "r²SCAN, with Löwdin's projections of the states", "program": "our DFT code", "known_error": "In our tests on 61 crystals, our DFT code and VASP agreed within 0.05 eV on a centre and 1 point on a share nine times in ten, but another choice of orbitals often changes a share by 10 to 60% of itself, and typically moves a centre by 0.1 eV, or by 0.3 for an early metal's d and 0.7 for a metal's p."}, "notes": ["Our DFT code projects the states on free atoms' orbitals, made orthogonal by Löwdin's method, and our own script averages over energy, so counts and shares are approximate.", "A shell's centre is the mean energy of the middle 80% of its filled states, over all its element's atoms, and its marks are the means around their 10% and 90% points. Its count includes its share of the bonds, so a formally empty shell has one too.", "Energies are from the valence-band top, and states are counted down to −12 eV, or −17 for As 4s, As 4p and S 3p. A shell may have gaps between its marks, so its centre is a mean and needn't be a level. Weight in a distant band can pull a mark far out, and the centre too.", "The shares of the highest filled and the lowest empty state are means over any states that are degenerate with them. Those within 0.3 eV can differ, since a flatter band nearby can outweigh that state.", "The rest of the states lies in shells that aren't named, such as most elements' outer s, or in no orbital, as between the atoms. Most metals' empty p shells aren't projected on, so their neighbours' counts and shares take in part of that weight.", "The remaining notes are on the crystal's structure and ground state.", "r²SCAN puts Cu's and Ag's filled d levels too high, so such a compound's gap is typically 0.6 to 1.1 eV too narrow, and can close."], "caution": "The crystal's structure or ground state is in some doubt; see the notes after the results.", "structure": {"cell": {"a": 5.248, "b": 4.359, "c": 7.577, "beta": 91.95}, "sites": [["Ag", "2a", 0.1497, 0, 0.1036], ["As", "2a", 0.2792, -0.0091, 0.6134], ["S", "2a", 0.2989, 0.636, 0.3797], ["S", "2a", 0.3037, 0.6821, 0.8473]], "relaxed_in": "r²SCAN", "starting_structure": "a calculated one from the Alexandria database"}, "values": {"filled_shells": {"Ag 4d": {"electrons_per_atom": 9.9, "centre_eV": -3.27, "lower_mark_eV": -4.4, "upper_mark_eV": -1.7}, "As 4s": {"electrons_per_atom": 1.8, "centre_eV": -10.49, "lower_mark_eV": -15.3, "upper_mark_eV": -2.3}, "As 4p": {"electrons_per_atom": 2.7, "centre_eV": null, "lower_mark_eV": null, "upper_mark_eV": -1.4}, "S 3p": {"electrons_per_atom": 4.6, "centre_eV": -3.1, "lower_mark_eV": -6.4, "upper_mark_eV": -0.7}}, "shares_within_0.3_eV_of_the_valence_band_top_percent": {"S 3p": 67, "Ag 4d": 14, "As 4p": 9, "As 4s": 6, "the rest": 4}, "shares_within_0.3_eV_of_the_conduction_band_bottom_percent": {"As 4p": 46, "S 3p": 30, "As 4s": 7, "Ag 4d": 2, "the rest": 15}, "shares_of_the_highest_filled_state_percent": {"S 3p": 69, "Ag 4d": 13, "As 4p": 9, "As 4s": 7, "the rest": 3}, "shares_of_the_lowest_empty_state_percent": {"As 4p": 47, "S 3p": 29, "As 4s": 7, "Ag 4d": 2, "the rest": 16}}, "ground_state": {"method": "r²SCAN", "program": "our DFT code", "energy_above_hull_meV_per_atom": 30, "magnetic_order": "none"}, "notes_on_the_results": {"notes": ["Part of As 4p lies far down, among the s bands, which pull its lower mark down to −12.6 eV, and can pull its centre too, which comes out at −4.83 eV, so neither is given as a value.", "The remaining notes are on the crystal's structure and ground state.", "The crystal lies 30 meV per atom above another structure of this formula, a measured one (COD 9008166) in space group R-3."]}, "run_times": {"this_property": ["Our DFT code, r²SCAN single point with density of states (8 atoms, 120 k-points, 1,144-point k-mesh for the density of states): 15 s on 16 vCPUs (AMD EPYC)."]}}